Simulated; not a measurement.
{"formula": "CsH2PO4", "space_group": "P2_1/m", "property": "the elastic constants, and the bulk, shear and Young's moduli", "method": {"name": "small strains, starting from the crystal as relaxed in PBEsol", "program": "our DFT code", "run_in": "PBEsol", "as_run": ["Our DFT code strained the relaxed crystal, in PBEsol."], "by_quantity": ["bulk modulus: PBEsol, Hill's mean"], "in_general": "The cell is strained slightly along each independent direction, its atoms are relaxed, and the elastic constants are read from the stresses, in the ground state's own method and magnetic order. The moduli are Hill's means for a dense polycrystal at 0 K. They say how a perfect crystal gives at first, and nothing of when it yields or breaks. Our DFT code, VASP or ABINIT gives the forces and stresses, and our own scripts fit the constants to them. Outside our DFT code they also relax the atoms, and they correct VASP's stress for its cutoff.", "caveats": ["In the real crystal, the H of each of the shortest hydrogen bonds lies in one of two places at random. Here it lies midway between them."]}, "notes": ["Our DFT code strained the relaxed crystal, in PBEsol."], "caution": "Some of these results are doubtful; see the notes after them.", "structure": {"cell": {"a": 4.891, "b": 6.271, "c": 8.06, "beta": 110.49}, "sites": [["Cs", "2e", 0.4546, 0.25, 0.7326], ["H", "2a", 0, 0, 0], ["H", "2e", 0.6723, 0.25, 0.3461], ["P", "2e", 0.0346, 0.25, 0.2331], ["O", "2e", 0.3626, 0.25, 0.3269], ["O", "2e", 0.8974, 0.25, 0.3838], ["O", "4f", 0.08, 0.5464, 0.8796]], "relaxed_in": "PBEsol", "starting_structure": "a calculated one from the Materials Project"}, "values": {"bulk_modulus_in_GPa": 24, "shear_modulus_in_GPa": 10, "Young's_modulus_in_GPa": 27}, "notes_on_the_results": {"notes": ["Elastic constants in GPa (atoms relaxed under strains of about 1%, x along a and y in the plane of a and b): C₁₁ = 105, C₁₂ = 10.2, C₁₃ = 11.4, C₂₂ = 30.7, C₂₃ = 15.0, C₃₃ = 32.5, C₄₄ = 9.1, C₅₅ = 5.7, C₆₆ = 6.1, C₁₅ = 3.1, C₂₅ = −0.2, C₃₅ = 2.5, C₄₆ = −2.0.", "A polycrystal, by Hill's mean: bulk modulus 24.1 GPa, shear modulus 10.4 GPa, Young's modulus 27.2 GPa, Poisson's ratio 0.31. The crystal is so anisotropic that the mean is only a rough guide, since Reuss's and Voigt's bounds put the shear modulus between 7.8 and 12.9 GPa."]}, "run_times": {"this_calculation": ["Our DFT code, PBEsol relaxation in a fixed cell for the elastic constants, 9 runs (16 atoms, 90 k-points): from 7 s (7 steps) to 28 s (8 steps) on 16 vCPUs, summing to 2.2 min."]}}